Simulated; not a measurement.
{"fragment": "CCHCHC(C)CHC", "formula": "C7H3", "face": "Ru(0001)", "about": "Part of a network of reactions for the thermal atomic layer deposition of Ru on itself. The slab was cut from the crystal at rev-vdW-DF2's lattice (a = 2.711, c = 4.276 Å), and is 6.4 Å thick, with its lowest 50% of atoms held. In rev-vdW-DF2's tests of this slab with Cl, CO and an adatom, a finer k-mesh than the energies' moved an energy of adsorption by up to 0.01 eV (0.5%), a wider cell (where the site was the same) by 0.01 eV (0.6%), and more held layers by 0.07 eV (3.3%), where the percentages are of those energies' mean size.", "method": "Plane-wave PAW DFT. rev-vdW-DF2 made the structures and vibrations, from starts that learned potentials proposed, and r²SCAN+rVV10, optB88-vdW and RPBE are single points on those structures. optB88-vdW is close kin to rev-vdW-DF2, so their agreement shows little, and RPBE has no dispersion, so it binds large fragments too weakly. A star marks what is adsorbed. Each fragment is alone in its cell on a clean face, where a film that grows is crowded and rough. Energies are electronic, with no zero-point energy unless they say so. The slab is Ru64, with its lowest 32 atoms held, in a cell of 1.02 nm² by 25 Å, with a dipole correction. Its k-mesh is 2×2 shifted for structures and 3×3 shifted for energies, which are extrapolated from a Gaussian smearing of 0.2 eV. Each energy had a search for lower electronic states. rev-vdW-DF2's also tested for a magnet, and the other methods have spin only where it found one. Free molecules and solids were relaxed in rev-vdW-DF2 too, in cells and meshes of their own, and each method has one cutoff for them and the slab. Atoms count as bonded within 1.22 times the sum of their covalent radii plus 0.1 Å, and hollows of different stacking aren't told apart. Wavenumbers are with the slab held still, so by the reduced mass the stretch of a bond to one of its atoms is too low, by up to about half where that atom is much the lighter.", "search": "The learned potential PET-MAD relaxed 64 starts, which were made by docking it at random sites. It then tried 32 changes to the lowest. Another learned potential relaxed 96 more starts. DFT relaxed 4 of the proposed structures.", "known_errors": ["Against 9 binding energies of H, O and small molecules on Ru, Rh and Ir, derived from measurements, the mean absolute error was 0.33 eV (29% of the mean size) in rev-vdW-DF2, 0.49 (43%) in r²SCAN+rVV10, 0.33 (29%) in optB88-vdW and 0.29 (25%) in RPBE. In rev-vdW-DF2, all of them were too strong. RPBE's error is mostly that of NH₃ and two alkanes, which it binds too weakly or not at all. In rev-vdW-DF2, 7 differences between them of over 0.2 eV (0.61 on average) were 25% off, and 100% had the right sign. So rev-vdW-DF2 missed our pass mark (0.2 eV and 25%, with differences under 50% off and 85% right in sign). Trends between faces are barely tested. No measured case had a halogen, a precursor or a large ligand, or was on Mo or a compound.", "A random 75 early fragments were searched again, about three times as hard and from another seed. In rev-vdW-DF2 that found a state over 0.1 eV lower (3% of a mean formation energy) in 6 of them, by at most 0.8 eV. The larger ones among them had had about 50 to 65 starts on PET-MAD, where later ones have 112."], "first_starts_that_became_something_else_on_PET-MAD": {"cyclo[C(C)CHCCH(C)CH]*": 2, "cyclo[C(CHC)CCCHCH]*": 1, "cyclo[C(C)CHC(C)CHCH]*": 1, "CCHCHCCHCC*": 1, "others": 2}, "formation_energy_eV": {"reaction": "7 CH4(g) → CCHCHC(C)CHC* + 12.5 H2(g)", "rev-vdW-DF2": 6.51, "r²SCAN+rVV10": 7.32, "optB88-vdW": 6.82, "RPBE": 9.08, "range": "2.57 eV, 35% of their mean size (0.81 eV without RPBE)", "signs": "agree"}, "in_rev-vdW-DF2": {"bonded": "C to 3 Ru (×3); C to 1 Ru (×4)", "bonds_to_the_slab_Å": {"C1–Ru(s)": [2.02, 2.03, 2.09], "C2–Ru(s)": [2.24], "C4–Ru(s)": [2.24], "C6–Ru(s)": [2.22], "C7–Ru(s)": [2.02, 2.05, 2.06], "C8–Ru(s)": [2.25], "C10–Ru(s)": [2.0, 2.02, 2.1]}, "own_bonds_Å": {"C1–C2": 1.43, "C2–C4": 1.5, "C4–C6": 1.44, "C6–C7": 1.47, "C6–C8": 1.48, "C8–C10": 1.43}, "bader_charge_e": -1.6, "bader_charges_e": {"C1": -0.51, "C2": -0.09, "C4": -0.1, "C6": -0.04, "C7": -0.49, "C8": -0.09, "C10": -0.48}, "work_function_eV": {"clean": 5.3, "with_it": 4.88}, "d_band_centre_of_the_bonded_atoms_when_clean_eV": -1.46, "largest_move_of_a_slab_atom_Å": 0.14, "wavenumbers_cm-1": "222 267 316 352 375 418 445 487 505 511 515 565 574 622 685 718 767 813 869 1010 1100 1128 1135 1227 1249 1279 1328 3014 3022 3051", "poses_and_their_eV_above_it_on_the_structures_mesh": [["C to 3 Ru (×3); C to 1 Ru (×2)", -0.03], ["C to 3 Ru (×3); C to 1 Ru (×4)", 0.0], ["C to 3 Ru (×3); C to 1 Ru (×2)", 0.06], ["C to 3 Ru (×3); C to 1 Ru (×4)", 0.16]], "structure_Å": "C1 0.00 0.00 1.30; C2 -1.16 -0.13 2.12; H3 -1.26 -0.92 2.86; C4 -2.03 1.10 2.18; H5 -1.56 2.03 2.51; C6 -3.47 1.09 2.09; C7 -4.08 2.21 1.35; C8 -4.30 -0.14 2.14; H9 -4.13 -0.90 2.91; C10 -5.47 -0.05 1.32; Ru(s) 1.38 -0.89 0.12; Ru(s) 0.01 1.59 0.04; Ru(s) -1.40 -0.88 0.02; Ru(s) -2.65 1.46 0.06; Ru(s) -5.50 1.53 0.07; Ru(s) -4.07 3.85 0.13; Ru(s) -4.04 -0.89 0.03; Ru(s) -6.83 -0.89 0.12"}, "run_times": ["a search for a fragment's poses with the learned potential PET-MAD (74 atoms): 218 s on 16 vCPUs (AMD EPYC).", "relaxations with a learned potential, and not DFT (74 atoms): 15 s on one shared H100.", "rev-vdW-DF2 relaxation of a slab, 5 runs (64 to 74 atoms): 29 to 114 s each on 16 vCPUs (AMD EPYC).", "rev-vdW-DF2 single point on a slab, with a search for lower electronic states, 4 runs (64 to 74 atoms): 18 to 319 s each on 16 vCPUs (AMD EPYC).", "r²SCAN+rVV10 single point on a slab, with a search for lower electronic states, 2 runs (64 to 74 atoms): 115 to 139 s each on 16 vCPUs (AMD EPYC).", "optB88-vdW single point on a slab, with a search for lower electronic states, 2 runs (64 to 74 atoms): 35 to 41 s each on 16 vCPUs (AMD EPYC).", "RPBE single point on a slab, with a search for lower electronic states, 2 runs (64 to 74 atoms): 31 to 49 s each on 16 vCPUs (AMD EPYC).", "rev-vdW-DF2 force constants of an adsorbate by finite differences in the DFT code, 2 runs (74 atoms): 380 to 482 s each on 16 vCPUs (AMD EPYC)."]}